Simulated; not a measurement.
{"formula": "SrRuIrGa2", "space_group": "I-4m2", "property": "plasma frequency and Fermi velocity", "method": {"name": "r²SCAN", "program": "The DFT code and BoltzTraP2 26.3.1", "known_error": "In our tests on 28 metals, its plasma frequencies missed the measured ones by 13% in the median and were mostly too high, most of all in the magnets Fe and FeSn, at 1.7 and 2.6 times the measured."}, "notes": ["BoltzTraP2 interpolated the bands from 180 irreducible k-points. The sums over the Fermi surface are at 300 K, without spin–orbit coupling. The plasma frequency is Drude's, unscreened. All electrons are taken to have one mean free path λ, which isn't calculated. Correlations that make electrons heavier are left out."], "values": {"plasma_frequency_eV": 3.63, "rms_fermi_velocity_1e5_m_per_s": 4.22, "resistivity_times_mean_free_path_1e-16_ohm_m2": 16.3, "lowest_plasma_frequency_eV": 2.39, "highest_plasma_frequency_eV": 4.11, "resistivity_times_mean_free_path_along_best_axis_1e-16_ohm_m2": 13.1, "resistivity_times_mean_free_path_along_worst_axis_1e-16_ohm_m2": 32.1}, "structure": {"cell": {"a": 4.292, "c": 10.423}, "sites": [["Sr", "2a", 0, 0, 0], ["Ru", "2c", 0, 0.5, 0.25], ["Ir", "2d", 0, 0.5, 0.75], ["Ga", "4e", 0, 0, 0.3675]], "relaxed_in": "r²SCAN", "starting_structure": "a calculated one from the Alexandria database"}, "ground_state": {"method": "r²SCAN", "program": "dft", "energy_above_hull_meV_per_atom": 64, "magnetic_order": "none"}, "notes_on_the_results": {"notes": ["The plasma frequency is 4.11 eV in the ab plane and 2.39 along c, with a root mean square of 3.63. On their own k-mesh, these sums have 0.54 states per eV and atom at the Fermi level.", "The resistivity times λ is 13.1 × 10⁻¹⁶ Ω m² in the ab plane and 32.1 along c, with a harmonic mean of 16.3."]}, "run_times": {"this_property": ["r²SCAN single point with band energies, 3 runs (5 atoms, 512 k-points): from 15 s (bands at 89 k-points) to 46 s (bands at 320 k-points) on 4 vCPUs (Intel Xeon), summing to 83 s.", "BoltzTraP2, band interpolation and Boltzmann transport, 2 runs (5 atoms, 5 bands): 4 s (89 irreducible k-points) and 4 s (180 irreducible k-points) on 4 vCPUs (Intel Xeon).", "Together these used 6.1 vCPU-minutes."]}}